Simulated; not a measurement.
{"series": "Responses to fields and strains: Al0.67Sc0.33N with 1 Zn on cation sites and 1 X on cation sites, in a cell of 48 formula units, stress-free", "what_changes": "the element X", "about": "These values are gathered from the members' own records, and the series may have further members that aren't given here. A pair of members is compared in the methods that have both. The methods disagree on it if two put it in opposite orders, each by more than any stated margin, and it's otherwise too close to tell if one is within that margin. Signs are counted likewise. A percentage is null where the mean size is within the margin. Agreement between methods doesn't show that they're right.", "quantities": [{"quantity": "the wurtzite phase's static permittivity along c", "methods_and_checks": ["DFT, for one domain at 0 K, from structures that the learned potential PET-MAD proposed. Each functional has its own relaxations. Against measurements, the static permittivity of stress-free cells in r²SCAN+rVV10 had errors of −35 to +15% (9 values) in AlN and its alloys."], "members": [{"member": "Ti", "r²SCAN+rVV10": 13.69, "r²SCAN": 13.61, "PBEsol": 14.8, "LDA": 14.7, "HSE06": 13.48}, {"member": "Hf", "r²SCAN+rVV10": 13.59, "r²SCAN": 13.54, "PBEsol": 14.68, "LDA": 14.56, "HSE06": 13.41}, {"member": "Si", "r²SCAN+rVV10": 13.22, "r²SCAN": 13.16, "PBEsol": 14.22, "LDA": 14.08, "HSE06": 13.02}], "agreement": {"margin": 0.05, "all methods": {"on_each_member's_sign": {"agree": 3, "disagree": 0}, "on_each_pair's_order": {"agree": 3, "disagree": 0}}, "r²SCAN against r²SCAN+rVV10": {"on_each_member's_sign": {"agree": 3, "disagree": 0}, "on_each_pair's_order": {"agree": 3, "disagree": 0}, "mean_difference": -0.0633, "mean_absolute_difference_as_percent_of_the_mean_size": 0.5, "mean_absolute_difference_in_changes_between_members_as_percent_of_their_mean_size": 6.4}, "PBEsol against r²SCAN+rVV10": {"on_each_member's_sign": {"agree": 3, "disagree": 0}, "on_each_pair's_order": {"agree": 3, "disagree": 0}, "mean_difference": 1.07, "mean_absolute_difference_as_percent_of_the_mean_size": 7.9, "mean_absolute_difference_in_changes_between_members_as_percent_of_their_mean_size": 23.4}, "LDA against r²SCAN+rVV10": {"on_each_member's_sign": {"agree": 3, "disagree": 0}, "on_each_pair's_order": {"agree": 3, "disagree": 0}, "mean_difference": 0.947, "mean_absolute_difference_as_percent_of_the_mean_size": 7.0, "mean_absolute_difference_in_changes_between_members_as_percent_of_their_mean_size": 31.9}, "HSE06 against r²SCAN+rVV10": {"on_each_member's_sign": {"agree": 3, "disagree": 0}, "on_each_pair's_order": {"agree": 3, "disagree": 0}, "mean_difference": -0.197, "mean_absolute_difference_as_percent_of_the_mean_size": 1.5, "mean_absolute_difference_in_changes_between_members_as_percent_of_their_mean_size": 6.4}}}, {"quantity": "the wurtzite phase's e33, in C/m²", "methods_and_checks": ["DFT, for one domain at 0 K, from structures that the learned potential PET-MAD proposed. Each functional has its own relaxations. Against measurements, the constants e of stress-free cells in r²SCAN+rVV10 had errors of −13 to +24% (14 values) in AlN and its alloys."], "members": [{"member": "Ti", "r²SCAN+rVV10": 2.66, "r²SCAN": 2.53, "PBEsol": 2.85, "LDA": 3.04, "HSE06": 2.65}, {"member": "Hf", "r²SCAN+rVV10": 2.63, "r²SCAN": 2.51, "PBEsol": 2.81, "LDA": 2.99, "HSE06": 2.63}, {"member": "Si", "r²SCAN+rVV10": 2.54, "r²SCAN": 2.42, "PBEsol": 2.69, "LDA": 2.87, "HSE06": 2.54}], "agreement": {"margin": 0.015, "all methods": {"on_each_member's_sign": {"agree": 3, "disagree": 0}, "on_each_pair's_order": {"agree": 3, "disagree": 0}}, "r²SCAN against r²SCAN+rVV10": {"on_each_member's_sign": {"agree": 3, "disagree": 0}, "on_each_pair's_order": {"agree": 3, "disagree": 0}, "mean_difference": -0.123, "mean_absolute_difference_as_percent_of_the_mean_size": 4.7, "mean_absolute_difference_in_changes_between_members_as_percent_of_their_mean_size": 8.3}, "PBEsol against r²SCAN+rVV10": {"on_each_member's_sign": {"agree": 3, "disagree": 0}, "on_each_pair's_order": {"agree": 3, "disagree": 0}, "mean_difference": 0.173, "mean_absolute_difference_as_percent_of_the_mean_size": 6.6, "mean_absolute_difference_in_changes_between_members_as_percent_of_their_mean_size": 33.3}, "LDA against r²SCAN+rVV10": {"on_each_member's_sign": {"agree": 3, "disagree": 0}, "on_each_pair's_order": {"agree": 3, "disagree": 0}, "mean_difference": 0.357, "mean_absolute_difference_as_percent_of_the_mean_size": 13.7, "mean_absolute_difference_in_changes_between_members_as_percent_of_their_mean_size": 41.7}, "HSE06 against r²SCAN+rVV10": {"on_each_member's_sign": {"agree": 3, "disagree": 0}, "on_each_pair's_order": {"agree": 3, "disagree": 0}, "mean_difference": -0.00333, "mean_absolute_difference_as_percent_of_the_mean_size": 0.1, "mean_absolute_difference_in_changes_between_members_as_percent_of_their_mean_size": 8.3}}}, {"quantity": "the wurtzite phase's d33 with its plane clamped, in pm/V", "methods_and_checks": ["DFT, for one domain at 0 K, from structures that the learned potential PET-MAD proposed. Each functional has its own relaxations. Against measurements, the constants d of stress-free cells in r²SCAN+rVV10 had errors of −22 to +28% (9 values) in AlN and its alloys."], "members": [{"member": "Ti", "r²SCAN+rVV10": 13.29, "r²SCAN": 12.4, "PBEsol": 16.2, "LDA": 17.15, "HSE06": 13.36}, {"member": "Hf", "r²SCAN+rVV10": 13.02, "r²SCAN": 12.18, "PBEsol": 15.87, "LDA": 16.74, "HSE06": 13.13}, {"member": "Si", "r²SCAN+rVV10": 12.08, "r²SCAN": 11.32, "PBEsol": 14.4, "LDA": 15.17, "HSE06": 12.13}], "agreement": {"margin": 0.05, "all methods": {"on_each_member's_sign": {"agree": 3, "disagree": 0}, "on_each_pair's_order": {"agree": 3, "disagree": 0}}, "r²SCAN against r²SCAN+rVV10": {"on_each_member's_sign": {"agree": 3, "disagree": 0}, "on_each_pair's_order": {"agree": 3, "disagree": 0}, "mean_difference": -0.83, "mean_absolute_difference_as_percent_of_the_mean_size": 6.5, "mean_absolute_difference_in_changes_between_members_as_percent_of_their_mean_size": 10.7}, "PBEsol against r²SCAN+rVV10": {"on_each_member's_sign": {"agree": 3, "disagree": 0}, "on_each_pair's_order": {"agree": 3, "disagree": 0}, "mean_difference": 2.69, "mean_absolute_difference_as_percent_of_the_mean_size": 21.0, "mean_absolute_difference_in_changes_between_members_as_percent_of_their_mean_size": 48.8}, "LDA against r²SCAN+rVV10": {"on_each_member's_sign": {"agree": 3, "disagree": 0}, "on_each_pair's_order": {"agree": 3, "disagree": 0}, "mean_difference": 3.56, "mean_absolute_difference_as_percent_of_the_mean_size": 27.8, "mean_absolute_difference_in_changes_between_members_as_percent_of_their_mean_size": 63.6}, "HSE06 against r²SCAN+rVV10": {"on_each_member's_sign": {"agree": 3, "disagree": 0}, "on_each_pair's_order": {"agree": 3, "disagree": 0}, "mean_difference": 0.0767, "mean_absolute_difference_as_percent_of_the_mean_size": 0.6, "mean_absolute_difference_in_changes_between_members_as_percent_of_their_mean_size": 5.0}}}, {"quantity": "the wurtzite phase's thickness coupling kt², in %", "methods_and_checks": ["DFT, for one domain at 0 K, from structures that the learned potential PET-MAD proposed. Each functional has its own relaxations. Against measurements, the coupling of stress-free cells in r²SCAN+rVV10 had errors of −4 to +94% (7 values) in AlN and its alloys."], "members": [{"member": "Ti", "r²SCAN+rVV10": 22.6, "r²SCAN": 20.7, "PBEsol": 26.0, "LDA": 28.6, "HSE06": 22.9}, {"member": "Hf", "r²SCAN+rVV10": 22.1, "r²SCAN": 20.3, "PBEsol": 25.6, "LDA": 28.0, "HSE06": 22.5}, {"member": "Si", "r²SCAN+rVV10": 20.8, "r²SCAN": 19.1, "PBEsol": 23.6, "LDA": 25.9, "HSE06": 21.1}], "agreement": {"margin": 0.15, "all methods": {"on_each_member's_sign": {"agree": 3, "disagree": 0}, "on_each_pair's_order": {"agree": 3, "disagree": 0}}, "r²SCAN against r²SCAN+rVV10": {"on_each_member's_sign": {"agree": 3, "disagree": 0}, "on_each_pair's_order": {"agree": 3, "disagree": 0}, "mean_difference": -1.8, "mean_absolute_difference_as_percent_of_the_mean_size": 8.2, "mean_absolute_difference_in_changes_between_members_as_percent_of_their_mean_size": 11.1}, "PBEsol against r²SCAN+rVV10": {"on_each_member's_sign": {"agree": 3, "disagree": 0}, "on_each_pair's_order": {"agree": 3, "disagree": 0}, "mean_difference": 3.23, "mean_absolute_difference_as_percent_of_the_mean_size": 14.8, "mean_absolute_difference_in_changes_between_members_as_percent_of_their_mean_size": 38.9}, "LDA against r²SCAN+rVV10": {"on_each_member's_sign": {"agree": 3, "disagree": 0}, "on_each_pair's_order": {"agree": 3, "disagree": 0}, "mean_difference": 5.67, "mean_absolute_difference_as_percent_of_the_mean_size": 26.0, "mean_absolute_difference_in_changes_between_members_as_percent_of_their_mean_size": 50.0}, "HSE06 against r²SCAN+rVV10": {"on_each_member's_sign": {"agree": 3, "disagree": 0}, "on_each_pair's_order": {"agree": 3, "disagree": 0}, "mean_difference": 0.333, "mean_absolute_difference_as_percent_of_the_mean_size": 1.5, "mean_absolute_difference_in_changes_between_members_as_percent_of_their_mean_size": 5.6}}}, {"quantity": "the wurtzite phase's C33, in GPa", "methods_and_checks": ["DFT, for one domain at 0 K, from structures that the learned potential PET-MAD proposed. Each functional has its own relaxations. Against measurements, the stiffness of stress-free cells in r²SCAN+rVV10 had errors of −16 to +14% (19 values) in AlN and its alloys."], "members": [{"member": "Ti", "r²SCAN+rVV10": 200.0, "r²SCAN": 204.0, "PBEsol": 176.0, "LDA": 177.0, "HSE06": 199.0}, {"member": "Hf", "r²SCAN+rVV10": 202.0, "r²SCAN": 206.0, "PBEsol": 177.0, "LDA": 179.0, "HSE06": 200.0}, {"member": "Si", "r²SCAN+rVV10": 210.0, "r²SCAN": 214.0, "PBEsol": 187.0, "LDA": 189.0, "HSE06": 209.0}], "agreement": {"margin": 1.5, "all methods": {"on_each_member's_sign": {"agree": 3, "disagree": 0}, "on_each_pair's_order": {"agree": 2, "disagree": 0, "too_close_to_tell": 1}}, "r²SCAN against r²SCAN+rVV10": {"on_each_member's_sign": {"agree": 3, "disagree": 0}, "on_each_pair's_order": {"agree": 3, "disagree": 0}, "mean_difference": 4.0, "mean_absolute_difference_as_percent_of_the_mean_size": 2.0, "mean_absolute_difference_in_changes_between_members_as_percent_of_their_mean_size": 0.0}, "PBEsol against r²SCAN+rVV10": {"on_each_member's_sign": {"agree": 3, "disagree": 0}, "on_each_pair's_order": {"agree": 2, "disagree": 0, "too_close_to_tell": 1}, "mean_difference": -24.0, "mean_absolute_difference_as_percent_of_the_mean_size": 11.8, "mean_absolute_difference_in_changes_between_members_as_percent_of_their_mean_size": 20.0}, "LDA against r²SCAN+rVV10": {"on_each_member's_sign": {"agree": 3, "disagree": 0}, "on_each_pair's_order": {"agree": 3, "disagree": 0}, "mean_difference": -22.3, "mean_absolute_difference_as_percent_of_the_mean_size": 10.9, "mean_absolute_difference_in_changes_between_members_as_percent_of_their_mean_size": 20.0}, "HSE06 against r²SCAN+rVV10": {"on_each_member's_sign": {"agree": 3, "disagree": 0}, "on_each_pair's_order": {"agree": 2, "disagree": 0, "too_close_to_tell": 1}, "mean_difference": -1.33, "mean_absolute_difference_as_percent_of_the_mean_size": 0.7, "mean_absolute_difference_in_changes_between_members_as_percent_of_their_mean_size": 10.0}}}]}